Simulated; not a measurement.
{"formula": "Ba6In5N", "space_group": "R-3c", "property": "surface energy and work function", "of": {"face": "(1 0 -1 1)", "termination": "half a plane of N, with In at 0.25 Å beneath it as cut"}, "method": {"name": "r²SCAN on a slab", "program": "dft", "known_error": "In our r²SCAN tests on four faces of Fe and Ni, work functions were 0.25 to 1.0 eV too low, and Fe's mean surface energy matched measurement; other magnets' are untested."}, "notes": ["The slab was started in the crystal's magnetic order, and no other was tried at the face.", "The surface stress is rough: in our test on one face of a metal, it went from 0.8 to 1.9 N/m with the mesh and the thickness.", "The cut leaves half of one plane on each side, and a face that ends in a whole plane can have very different values.", "The cut breaks 14.5 Ba–In (3.57 to 3.88 Å) and 2.4 Ba–N (2.78 Å) bonds per nm², for the two new faces together.", "The slab is bare and stoichiometric. A learned potential (PET-OMat) chose its cut and starting positions, from which r²SCAN relaxed it. A reconstruction may have been missed, and no other thickness was tried."], "caution": "The crystal's structure or ground state is in some doubt; see the notes after the results.", "values": {"surface_energy_J_per_m2": 0.59, "work_function_eV": 2.87, "tensile_surface_stress_averaged_over_directions_N_per_m": 0.0, "outer_atoms_move_out_from_slab_middle_A": {"N": -0.91}}, "structure": {"cell": {"a": 8.276, "c": 44.361}, "sites": [["Ba", "36f", 0.0178, 0.4505, 0.2016], ["In", "12c", 0, 0, 0.1937], ["In", "18e", 0.7858, 0, 0.25], ["N", "6b", 0, 0, 0]], "relaxed_in": "r²SCAN", "starting_structure": "a measured one from the Crystallography Open Database", "slab": {"atoms": 96, "thickness_A": 14.2, "surface_cell": {"a": 15.54, "b": 16.55, "gamma": 74.6}}}, "ground_state": {"method": "r²SCAN", "program": "dft", "energy_above_hull_meV_per_atom": 0, "magnetic_order": "ferromagnetic", "kind_of_order_is_decided_in_this_method": false}, "notes_on_the_results": {"notes": ["Another cut of this face gives 0.58 J/m², as the mean of its two sides.", "Another cut of this face gives 0.57 J/m², as the mean of its two sides.", "The remaining notes are on the crystal's structure and ground state.", "The magnetic order is undecided, since a rougher run with opposed spins, which are slight within the atomic spheres, ended near or below parallel spins and wasn't followed up. DFT often gives a metal weak moments that the real one lacks, so this one's may not be real."]}, "run_times": {"this_property": ["The learned potential PET-OMat, first guess at the structure, which DFT may not use (24 atoms): 8 s on 4 vCPUs (AMD EPYC).", "The learned potential PET-OMat, screening and relaxations of candidate slabs, 3 runs (at most 96 atoms): from 81 s (1 face) to 8.1 min (14 faces) on 16 vCPUs, summing to 12 min.", "r²SCAN relaxation in a fixed cell, 5 runs (48 atoms, 15 k-points, spin-polarised, cell with vacuum): from 3.7 min to 14 min (both of those: 6 steps) on 16 vCPUs (AMD EPYC), summing to 44 min.", "r²SCAN relaxation in a fixed cell (96 atoms, 9 k-points, spin-polarised, cell with vacuum, 6 steps): 14 min on 32 vCPUs (AMD EPYC).", "r²SCAN single point, 13 runs (spin-polarised): from 3.9 min to 25 min (both of those: 48 atoms, 28 k-points, cell with vacuum) on 16 vCPUs (AMD EPYC), summing to 2.1 h.", "r²SCAN single point (96 atoms, 16 k-points, spin-polarised, cell with vacuum): 38 min on 32 vCPUs (Intel Xeon).", "Together these used 77 vCPU-hours.", "These runs were for 6 cuts of its faces together."]}}